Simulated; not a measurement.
{"what": "Modifying a surface, as before an etch: added HF, on diamond(111), with one H on each top C atom", "coverage": "1 HF molecule in the cell, which is 1.1 per nm², or 1/16 for each (1×1) cell of the unreconstructed face", "series": "The coverage changes, through 1, 2, 3, 4 and 6 in the cell.", "method": "Plane-wave PAW DFT in our DFT code, with a smooth cutoff centred on 570 eV, a Γ-centred 3×3 mesh, a dipole correction, and Gaussian smearing of 0.02 eV, extrapolated to zero. Slabs and gases were relaxed in r²SCAN+rVV10. RPBE, rev-vdW-DF2 and HSE06 are single points on the r²SCAN+rVV10 structures and lattice, and of those only rev-vdW-DF2 has dispersion. The cell keeps the untreated lattice, so a modified layer can be strained. Energies have no zero-point, thermal or spin–orbit terms, and none is a barrier. Each slab's energy had a search for lower electronic states, spin-polarised ones included (a lighter one in HSE06). Each gas is the lowest of a few shapes, in each functional's own lowest spin, which needn't be the measured ground state.", "starting_surface": "C₉₆H₃₂, over 87.7 Å². The slab was cut from the bulk crystal, with 3 bilayers and an H-capped back. The lowest bilayer and its H are held.", "search": "Basin hopping with short anneals, on the learned potentials PET-MAD-XS and PET-MAD-S (1.6), which have no spin, tried 4,056 structures, with the added atoms on the surface, in its bonds and beneath it. The lowest structures with other added elements were also tried here, first on a learned potential. The surface's own atoms could move, but none was added or lost. A structure didn't count if a molecule had come off (but for a hydride that hydrogen bonds hold), if two like added atoms had bonded, if one lay among the held atoms, or if it stood over 6 Å above the starting top. DFT calculated 4 of them and relaxed 4, with PET-MAD-S choosing the optimiser's steps. The lowest in this cell needn't be the real surface's form, nor one that it can reach.", "known_errors": "This kind's check against measurements passed for structures, and missed for energies and levels. In r²SCAN+rVV10, 25 bond lengths of adatoms on metals, Si and Ge were off by a mean 1.3% (0.03 Å), and the commonest site was right in all 30 layers, though for I on Ni(100) the lowest structure was a rebuilt one, and not the measured overlayer. It overbound H, O, Cl and I on metals by a mean 12% of the bond to the free atom (0.41 eV in 14 cases, against a mark of 8%), and by 28% in the four with a halogen. On those 14, rev-vdW-DF2 erred by 12% and RPBE by 5%. They take the lowest calculated coverage, which can be below the measured one. In r²SCAN+rVV10, eight changes of a work function, ionisation energy or electron affinity were off by a mean 38% (0.51 eV, against a mark of 25%), and 11 of 12 measured signs were right. The largest error was 87% (2.6 eV), for O on diamond, where the search found a rebuilt layer that the real surface needn't have. No binding energy was checked on a semiconductor. Against nine measured enthalpies of reactions among main-group gases, the bare electronic energies were off by a mean 2% (0.16 eV) in r²SCAN+rVV10, 8% in RPBE, 5% in rev-vdW-DF2 and 2% in HSE06. Against four of tungsten's fluorides, which also lack spin–orbit coupling, r²SCAN+rVV10 overbound by a mean 7% (0.9 eV). Removal energies haven't been checked against measurements, and aren't etch rates. They can jump by several eV between coverages, with how well the hole heals. Of about 1,600 whose remaining atoms another calculation also reached, a fifth were over 10% lower with the rest in its lowest known form. RPBE's removal energies can be far below the others'. In one test each on Si, TiN and HfO₂, relaxing the slabs in RPBE at its own volume raised them by 1, 5 and 19% (up to 0.65 eV), which closed under a fifth of that difference. A second search, twice as hard and from another seed, ended over 0.05 eV a cell above or below the first in 3 of 78 plain overlayers, and in 33 of 76 rebuilt layers. Those 33 differed by a median 3% of the mean reaction energy (0.04 eV), and four by over 10%. On the same structures and one k-point, VASP differed from our DFT code by a mean 0.7% in both 173 reaction energies (0.01 eV) and 100 removal energies (0.03 eV). Lower structures can still have been missed. A rebuilt layer's shift of levels depends on the structure that its search ended in, which all the methods share. In 76 such layers a second search moved it by a mean 22% (0.24 eV) in r²SCAN+rVV10, and by up to 2 eV, with a change of sign. It moved 78 plain overlayers' shifts by a mean 4%, and seven of those by 0.05 to 0.5 eV.", "lowest_structure_in_r²SCAN+rVV10": "Back bonds broken in the cell: 1. Added atoms that lie beneath a neighbour: 0. Still whole: 0 of the 1 HF. A whole HF that only dispersion holds didn't count, and would probably be lower.", "reaction_energies_eV (negative is downhill)": [{"reaction": "HF(g) → HF(surface, split or whole)", "mean_from_the_starting_surface": {"r²SCAN+rVV10": 2.64, "RPBE": 2.97, "rev-vdW-DF2": 2.67, "HSE06": 2.96}, "methods_on_its_sign": "they agree"}], "taking_off_an_atom": {"about": "The energy to take one atom of the surface into the gas, alone or with ligands from within 5 Å. PET-MAD-S ranked up to 12 unlike atoms that have enough within that reach, mostly with only their own and the nearest others, and DFT relaxed what the easiest of those left behind. That had no further search, so each value is an upper bound on its reaction's energy in this cell. A lone atom was taken from a modified site. Bonds and moves are net changes, since a like atom can drop into the hole. Only these products were tried.", "from_this_surface": [{"leaves_as": "CF(g)", "its_unpaired_electrons_in_r²SCAN+rVV10": 1, "energy_eV": {"r²SCAN+rVV10": 8.66, "RPBE": 8.09, "rev-vdW-DF2": 8.92, "HSE06": 8.87}, "methods_on_the_sign": "they agree", "bonds_cut": {"C–C": 3}, "its_ligands": "It had 1 of its 1 ligand already.", "atoms_tried": 5, "largest_move_of_the_rest_Å": 0.53}], "from_the_starting_surface": [{"leaves_as": "CH(g)", "its_unpaired_electrons_in_r²SCAN+rVV10": 1, "energy_eV": {"r²SCAN+rVV10": 11.48, "RPBE": 10.68, "rev-vdW-DF2": 11.51, "HSE06": 11.79}, "methods_on_the_sign": "they agree", "bonds_cut": {"C–C": 3}, "its_ligands": "It had 1 of its 1 ligand already.", "atoms_tried": 2, "largest_move_of_the_rest_Å": 0.11}]}, "the_modified_layer": {"about": "All in r²SCAN+rVV10, as means over each group. For the surface's own atoms, two numbers are the values before and after the modification. Bonds are judged by distance. A back bond joins two of the starting surface's atoms, other than H and terminal groups, and counts as broken once it's 25% longer or another atom has gone into it. ICOHP (more negative for a stronger covalent bond, and not a bond energy) and the bond order ICOBI come from our DFT code's own, still provisional projection, and compare only between bonds of the same elements. Bader's charges are left out where their basins are in doubt. Löwdin's depend on the projection, and show only trends.", "added_atoms": [{"atoms": "1 F, bonded to 1 C", "height_over_those_Å": 1.45, "Bader_charge_e": -0.67, "Löwdin_charge_e": -0.34, "F–C": {"length_Å": 1.448, "ICOHP_eV": -9.79, "ICOBI": 0.79}}, {"atoms": "1 H, bonded to 1 C", "height_over_those_Å": 1.04, "Bader_charge_e": -0.03, "Löwdin_charge_e": 0.17, "H–C": {"length_Å": 1.044, "ICOHP_eV": -10.28, "ICOBI": 0.85}}], "lowest_and_highest_added_atom_over_the_starting_top_Å": [-2.21, 0.9], "mean_distance_to_the_nearest_like_added_atom_Å": {"H": 10.06, "F": 10.06}, "the_surface's_atoms": [{"atoms": "1 C, bonded to 1 F of the added atoms", "rise_Å": 1.04, "Bader_charge_e": [0.02, 0.43], "change_of_Löwdin_charge_e": 0.25, "back_bonds_an_atom": {"before": 4.0, "kept": 3.0, "broken": 1.0}, "kept_back_bonds": {"to": "C", "length_Å": [1.532, 1.581], "ICOHP_eV": [-10.78, -10.27], "ICOBI": [0.967, 0.958]}}, {"atoms": "1 C, bonded to 1 H of the added atoms", "rise_Å": -0.12, "Bader_charge_e": [0.0, 0.03], "change_of_Löwdin_charge_e": -0.13, "back_bonds_an_atom": {"before": 4.0, "kept": 3.0, "broken": 1.0}, "kept_back_bonds": {"to": "C", "length_Å": [1.54, 1.512], "ICOHP_eV": [-10.67, -11.13], "ICOBI": [0.948, 0.959]}}], "broken_back_bonds_in_the_cell": 1}, "levels_eV": {"about": "The edges are the highest filled and lowest empty levels on the mesh, from the vacuum over the top face. The whole slab's are often states of its untreated back, so the upper half's take only levels with a third or more of their weight above about the starting slab's middle, and can jump by 1 eV or more as a level crosses that share. They are a thin slab's, which may be surface states, and aren't the bulk's ionisation energy or electron affinity.", "edges": {"r²SCAN+rVV10": {"before": {"whole_slab": [-3.81, -0.7], "upper_half": [-3.81, -0.7]}, "after": {"whole_slab": [-4.25, -1.04], "upper_half": [-4.25, -0.59]}}, "HSE06": {"before": {"whole_slab": [-4.24, -0.72], "upper_half": [-4.24, -0.72]}, "after": {"whole_slab": [-4.71, -1.08], "upper_half": [-4.71, -0.65]}}}, "rise_of_the_vacuum_level_over_the_held_atoms'_potential": {"r²SCAN+rVV10": 0.4, "RPBE": 0.39, "rev-vdW-DF2": 0.39, "HSE06": 0.42}}, "other_structures": {"others_that_r²SCAN+rVV10_relaxed_to_within_0.01_to_0.2_eV_a_cell": 2}, "structure": {"about": "Relaxed in r²SCAN+rVV10, in Cartesian Å, and without its 32 deepest atoms.", "cell": [[10.062, 0.0, 0.0], [-5.031, 8.714, 0.0], [0.0, 0.0, 26.0]], "added": ["F 1.26 7.99 9.70", "H 1.26 7.99 6.60"], "others": ["H 6.29 1.24 8.92", "H -0.44 7.01 8.92", "H 2.96 7.01 8.92", "H 8.82 0.74 8.83", "H 3.75 0.74 8.83", "H 1.26 5.06 8.83", "H 6.29 5.08 8.81", "H 2.52 2.91 8.81", "H 1.26 0.72 8.81", "H -0.01 2.91 8.81", "H 5.06 7.27 8.80", "H 7.57 2.93 8.80", "H 3.78 5.05 8.80", "H 5.01 2.93 8.80", "H -2.54 7.27 8.80", "H -1.27 5.05 8.80", "C 1.26 7.99 8.26", "C 2.59 7.22 7.91", "C 6.29 0.82 7.91", "C -0.08 7.22 7.91", "C 8.81 0.73 7.72", "C 1.26 5.08 7.72", "C 3.77 0.73 7.72", "C 6.29 5.08 7.70", "C 2.52 2.90 7.70", "C 1.26 0.73 7.70", "C 0.00 2.90 7.70", "C 5.04 7.26 7.70", "C 7.55 2.91 7.70", "C -2.52 7.26 7.70", "C 3.77 5.07 7.70", "C 5.02 2.91 7.70", "C -1.26 5.07 7.70", "C 2.50 5.82 7.25", "C 5.03 1.44 7.25", "C 3.76 7.99 7.25", "C 7.55 1.44 7.25", "C 0.01 5.82 7.25", "C -1.25 7.99 7.25", "C 0.00 1.45 7.22", "C 2.51 1.45 7.22", "C 1.26 3.63 7.22", "C 5.03 5.81 7.22", "C 6.29 3.63 7.22", "C -2.52 5.81 7.22", "C 3.77 3.63 7.21", "C -3.77 7.99 7.21", "C -1.26 3.63 7.21", "C -1.24 7.98 5.68", "C 2.51 5.82 5.68", "C 5.04 1.44 5.68", "C 3.76 7.98 5.68", "C 7.54 1.44 5.68", "C 0.01 5.82 5.68", "C 2.52 1.45 5.67", "C 1.26 3.63 5.67", "C 0.00 1.45 5.67", "C 5.03 5.81 5.67", "C 6.29 3.63 5.67", "C -2.51 5.81 5.67", "C 3.77 3.63 5.67", "C -3.77 7.99 5.67", "C -1.26 3.63 5.67", "C 1.26 7.99 5.55", "C 3.77 6.54 5.16", "C 6.29 2.17 5.16", "C -1.25 6.54 5.16", "C 3.78 2.18 5.16", "C 8.80 2.18 5.16", "C 2.51 4.36 5.16", "C 5.03 8.71 5.16", "C -2.51 8.71 5.16", "C 0.00 4.36 5.16", "C 1.26 2.18 5.16", "C 5.03 4.36 5.16", "C -3.77 6.54 5.16", "C -2.52 4.36 5.16", "C 1.26 6.53 5.14", "C 5.03 0.00 5.14", "C 7.55 0.00 5.14", "C -1.26 6.54 3.61", "C 2.52 0.00 3.61", "C 1.26 2.18 3.61", "C 0.00 4.36 3.61", "C 1.26 6.54 3.61", "C 5.03 0.00 3.61", "C 3.77 2.18 3.61", "C 2.52 4.36 3.61", "C 3.77 6.54 3.61", "C 7.55 0.00 3.61", "C 6.29 2.18 3.61", "C 5.03 4.36 3.61", "C 6.29 6.54 3.61", "C 0.00 0.00 3.61", "C -1.26 2.18 3.61", "C -2.52 4.36 3.61"]}, "beyond_DFT": {"method": "The RPA is exact exchange and the random-phase approximation's correlation on PBEsol's orbitals, in our DFT code, as single points without spin on the r²SCAN+rVV10 structures, and rSE adds renormalised single excitations. The slabs have one shifted k-point, or 2×2 where that needed a large correction, and 10 Å or more of vacuum, and the response a cutoff of 200 eV, with our DFT code's own corrections for the mesh and that cutoff. A 2×2 mesh moved three such energies by at most 2%, and six with large corrections by 1 to 22% (about 0.02 eV at most). 400 eV moved three on Si(100) by about 1%. These values haven't been checked against measurements.", "k_mesh": "1×1", "reaction": "HF(g) → HF(surface, split or whole)", "mean_from_the_starting_surface_eV": {"RPA": 2.84, "RPA+rSE": 2.51}}, "run_times": ["r²SCAN+rVV10 relaxation of the starting surface in our DFT code, with other functionals' single points (128 atoms): 671 s on 16 vCPUs (AMD EPYC 9755).", "r²SCAN+rVV10 relaxations of a gas in our DFT code, with other functionals' single points, 3 runs (2 atoms): 354 to 1,851 s each on 8 vCPUs (AMD EPYC).", "relaxations with the treatment undone, on the learned potential PET-MAD-S (1.6): 40 s on 16 vCPUs (AMD EPYC 9755).", "r²SCAN+rVV10 relaxations of the surfaces that products leave behind, in our DFT code, with other functionals' single points, 3 runs (126 to 128 atoms): 2,039 to 4,095 s each on 16 vCPUs (AMD EPYC 9755, Intel Xeon 6975P-C).", "HSE06 single points in our DFT code, from r²SCAN+rVV10's states, 2 runs (128 to 130 atoms): 55 to 67 s each on one H100.", "a look for atoms to remove, on the learned potential PET-MAD-S (1.6): 130 s on 16 vCPUs (AMD EPYC 9755).", "basin hopping on the learned potentials PET-MAD-XS and PET-MAD-S (1.6), 2 runs (130 atoms): 1,387 to 1,731 s each on 16 vCPUs (AMD EPYC).", "r²SCAN+rVV10 relaxations of a coverage's candidates in our DFT code, with other functionals' single points (130 atoms): 562 s on 16 vCPUs (AMD EPYC).", "relaxations with a learned potential, and not DFT (130 atoms): 1 s on one shared H100.", "the RPA on PBEsol's orbitals, in our DFT code, 2 runs (128 to 130 atoms): 23 to 26 s each on one H100.", "the RPA on PBEsol's orbitals, in our DFT code (2 atoms): 10 s on one H200."]}